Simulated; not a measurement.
{"formula": "Pd2TiSn", "space_group": "Fm-3m", "property": "phonon spectrum", "method": {"name": "harmonic phonons by finite displacements in r²SCAN", "program": "Our DFT code for the forces and phonopy 4.13 for the interpolation, with our own scripts for the force constants and sums", "known_error": "In our tests of r²SCAN, 11 of 136 crystals with a measured structure had an imaginary mode, and in 7 crystals whose lowest mode was at 20i to 73i cm⁻¹, VASP's lay within 9 cm⁻¹ of it."}, "notes": ["The force constants are from frozen waves at 6 distinct wavevectors, on a superlattice that is at least 12 Å across.", "The electrons are smeared by 0.15 eV, which weakens any anomaly that comes from the Fermi surface.", "The zone's boundary is listed only where a wave doubles the cell.", "In a metal an imaginary mode can depend on the functional: in our test on a compound without moments, one of about 70i cm⁻¹ in r²SCAN was a real 75 in PBEsol.", "The k-points can move a metal's low modes far: in our tests a denser mesh raised one by half in one metal, and made a large imaginary one real in another.", "The dispersion's lines are in the reciprocal axes of the conventional cell, and run from Γ up to the wave that doubles the primitive cell. A point with * is interpolated, which is least sure for the lowest branches, and can make a real mode imaginary. A mode with * that lies below the lowest calculated one may be the interpolation's own error.", "A negative frequency is an imaginary one.", "The values leave out spin–orbit coupling."], "caution": "Some of these results are doubtful; see the notes after them.", "values": {"has_imaginary_modes": true, "most_imaginary_frequency_cm-1": -37, "most_imaginary_at": "X", "highest_frequency_cm-1": 214, "optical_frequencies_at_gamma_cm-1": [88, 88, 88, 144, 144, 144, 180, 180, 180], "frequencies_at_zone_boundary_cm-1": {"X": [-37, -37, 45, 84, 84, 108, 116, 150, 150, 208, 214, 214], "L": [26, 26, 50, 67, 75, 75, 160, 164, 164, 185, 185, 212]}, "dispersion_cm-1": {"(ζ, 0, 0)": {"ζ = 0": [0, 0, 0, 88, 88, 88, 144, 144, 144, 180, 180, 180], "ζ = 1/4*": [32, 32, 48, 80, 80, 85, 145, 145, 150, 174, 187, 187], "ζ = 1/2": [37, 37, 72, 72, 75, 80, 148, 148, 150, 178, 200, 200], "ζ = 3/4*": [-24, -24, 57, 81, 81, 96, 131, 150, 150, 199, 211, 211], "ζ = 1": [-37, -37, 45, 84, 84, 108, 116, 150, 150, 208, 214, 214]}, "(ζ, ζ, 0)": {"ζ = 0": [0, 0, 0, 88, 88, 88, 144, 144, 144, 180, 180, 180], "ζ = 1/4*": [-14, 39, 61, 71, 84, 89, 145, 150, 153, 178, 184, 191], "ζ = 1/2": [-30, 26, 29, 73, 87, 94, 137, 162, 162, 181, 199, 203], "ζ = 3/4*": [-38, 37, 58, 59, 82, 84, 123, 154, 158, 202, 209, 211], "ζ = 1": [-37, -37, 45, 84, 84, 108, 116, 150, 150, 208, 214, 214]}, "(ζ, ζ, ζ)": {"ζ = 0": [0, 0, 0, 88, 88, 88, 144, 144, 144, 180, 180, 180], "ζ = 1/8*": [16, 16, 52, 79, 86, 86, 145, 147, 147, 181, 181, 183], "ζ = 1/4*": [27, 27, 45, 80, 80, 91, 150, 153, 153, 183, 183, 192], "ζ = 3/8*": [29, 29, 33, 76, 76, 86, 157, 161, 161, 185, 185, 205], "ζ = 1/2": [26, 26, 50, 67, 75, 75, 160, 164, 164, 185, 185, 212]}}, "density_of_states": {"bin_width_cm-1": 20, "percent_of_modes": [3, 8, 6, 14, 11, 0, 4, 15, 7, 11, 12], "percent_imaginary": 6.6}, "mean_frequency_cm-1": null, "zero_point_energy_meV_per_atom": null, "vibrational_entropy_J_per_K_mol_atoms": null, "isochoric_heat_capacity_J_per_K_mol_atoms": null}, "structure": {"cell": {"a": 6.418}, "sites": [["Pd", "8c", 0.25, 0.25, 0.25], ["Ti", "4a", 0, 0, 0], ["Sn", "4b", 0.5, 0.5, 0.5]], "relaxed_in": "r²SCAN", "starting_structure": "a calculated one from the Materials Cloud three-dimensional crystals database, as copied in the data set Massive Atomic Diversity"}, "ground_state": {"method": "r²SCAN", "program": "our DFT code", "energy_above_hull_meV_per_atom": 25, "magnetic_order": "none"}, "notes_on_the_results": {"notes": ["The imaginary modes weren't calculated again with more k-points, although too few can make one where the bands are steep.", "There are imaginary modes at 2 of the 6 wavevectors that were calculated. The lowest calculated mode is 37i cm⁻¹ at X. It has 74% of its kinetic energy on Pd and 24% on Sn, and moves the atoms mostly across the wavevector. Pd moves furthest. So the crystal, as calculated, would distort at 0 K, unless zero-point motion prevents it. Heat can make such a structure stable, which harmonic phonons can't show.", "The sums over the modes don't count as values, since they need every mode to be real. With every imaginary mode, which is 6.6% of all, taken as a real one of the same size, the sums over the zone give a mean frequency of 115 cm⁻¹, a zero-point energy of 21.4 meV per atom, and at 298 K an entropy of 46.1 and a heat capacity of 24.1 J/(K·mol of atoms). The lowest gap in the spectrum runs from 108 to 116 cm⁻¹."]}, "run_times": {"this_property": ["Our DFT code, r²SCAN single point (4 atoms, 3,456 k-points): 10 s on 4 vCPUs (AMD EPYC).", "Our DFT code, r²SCAN single point, 11 runs: from 25 s (4 atoms, 3,456 k-points) to 2.2 min (16 atoms, 864 k-points) on 16 vCPUs (AMD EPYC), summing to 15 min.", "phonopy, phonon spectrum and thermal properties from given force constants (4 atoms): 2 s on 4 vCPUs (Intel Xeon).", "phonopy, phonon density of states from given force constants (4 atoms): 2 s on 4 vCPUs (Intel Xeon).", "phonopy, phonon dispersion from given force constants (4 atoms): 1 s on 4 vCPUs (Intel Xeon).", "Together these used 4.0 vCPU-hours."]}}